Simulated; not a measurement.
{"formula": "Ta3Mo4Cr", "space_group": "P4/mmm", "property": "orbital make-up of the electronic states", "method": {"name": "r²SCAN, with Löwdin's projections of the states", "program": "our DFT code", "known_error": "In our tests on 61 crystals, our DFT code and VASP agreed within 0.05 eV on a centre and 1 point on a share nine times in ten, but another choice of orbitals often changes a share by 10 to 60% of itself, and typically moves a centre by 0.1 eV, or by 0.3 for an early metal's d and 0.7 for a metal's p."}, "notes": ["Our DFT code projects the states on free atoms' orbitals, made orthogonal by Löwdin's method, and our own script averages over energy, so counts and shares are approximate.", "A shell's centre is the mean energy of the middle 80% of its filled states, over all its element's atoms, and its marks are the means around their 10% and 90% points. Its count includes its share of the bonds, so a formally empty shell has one too.", "Energies are from the Fermi level, and states are counted down to −17 eV. A shell may have gaps between its marks, so its centre is a mean and needn't be a level. Weight in a distant band can pull a mark far out, and the centre too.", "Densities of states are of both spins, and are converged to about 5%, except beside narrow peaks and in dips. Those at the Fermi level are averaged over about 0.1 eV, so beside a steep edge they take in its tail.", "The rest of the states lies in shells that aren't named, such as most elements' outer s, or in no orbital, as between the atoms. Most metals' empty p shells aren't projected on, so their neighbours' counts and shares take in part of that weight.", "These states are calculated without spin–orbit coupling, which would split Ta 5d.", "The remaining notes are on the crystal's structure and ground state.", "r²SCAN puts the magnetic metals Cr, Fe and Co too low in energy beside many of their compounds, so one that has been made can seem unstable, most of all where that element is among its competing phases."], "values": {"filled_shells": {"Ta 5d": {"electrons_per_atom": 3.9, "centre_eV": -2.24, "lower_mark_eV": -4.2, "upper_mark_eV": -0.6}, "Mo 4d": {"electrons_per_atom": 5.3, "centre_eV": -2.24, "lower_mark_eV": -4.1, "upper_mark_eV": -0.7}, "Cr 3d": {"electrons_per_atom": 5.1, "centre_eV": -1.87, "lower_mark_eV": -3.6, "upper_mark_eV": -0.7}}, "states_at_the_fermi_level_per_eV_per_atom": 0.48, "mean_states_per_eV_per_atom_in_ranges_from_the_fermi_level": {"−1.5 to 0 eV": 1.21, "−0.3 to 0 eV": 0.55, "0 to 0.3 eV": 0.46, "0 to 1.5 eV": 0.69}, "shares_at_the_fermi_level_percent": {"Mo 4d": 46, "Ta 5d": 24, "Cr 3d": 11, "the rest": 19}, "states_at_the_fermi_level_per_eV_per_atom_of_its_element": {"Ta 5d": 0.3, "Mo 4d": 0.45, "Cr 3d": 0.42}}, "structure": {"cell": {"a": 3.167, "c": 12.69}, "sites": [["Ta", "1a", 0, 0, 0], ["Ta", "2g", 0, 0, 0.2553], ["Mo", "2h", 0.5, 0.5, 0.129], ["Mo", "2h", 0.5, 0.5, 0.3857], ["Cr", "1b", 0, 0, 0.5]], "relaxed_in": "r²SCAN", "starting_structure": "a calculated one from the Alexandria database"}, "ground_state": {"method": "r²SCAN", "program": "our DFT code", "energy_above_hull_meV_per_atom": 100, "magnetic_order": "none"}, "notes_on_the_results": {"notes": ["Within 1.5 eV of the Fermi level the density of states, per eV and atom and averaged over about 0.1 eV, is highest (1.82) at −0.90 eV. It stays above half of that from −2.63 to −0.43 eV, which reaches beyond those 1.5 eV. Within 1.5 eV of the Fermi level it is lowest (0.41) at +0.25 eV."]}, "run_times": {"this_property": ["Our DFT code, r²SCAN single point with density of states (8 atoms, 363 k-points, 2,646-point k-mesh for the density of states): 13 s on 16 vCPUs (AMD EPYC)."]}}